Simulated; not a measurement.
{"formula": "AgAl3As2Se2", "space_group": "P-4m2", "property": "point defect", "of": {"defect": "Se on Al's site", "site": ["Al", "1d", 0, 0, 0.5]}, "method": {"name": "HSE06 supercell at one k-point, with the atoms held where r²SCAN left them after a search in PBEsol, and corrected for its size", "program": "VASP 6.6.1, with our DFT code for the band gap and the permittivities, and pydefect 0.10.1 for the correction", "known_error": "This sort of defect wasn't checked systematically, but donors' levels deeper than 0.1 eV were 0.3 eV from measured ones on average, and anion vacancies' 0.5 eV."}, "notes": ["Only the nearest neighbours are listed, so longer bonds may be left out.", "The remaining notes are on the crystal's structure and ground state.", "r²SCAN puts Cu's and Ag's filled d levels too high, so such a compound's gap is typically 0.6 to 1.1 eV too narrow, and can close."], "caution": "Some of these results are doubtful; see the notes after them.", "values": {"host_band_gap_eV": 2.06, "stable_charges": [1, 0, -1], "transition_levels": [{"charges": "+1/0", "above_valence_band_eV": 0.92, "below_conduction_band_eV": 1.14}, {"charges": "0/-1", "above_valence_band_eV": 1.06, "below_conduction_band_eV": 1.0}]}, "structure": {"cell": {"a": 3.989, "c": 11.963}, "sites": [["Ag", "1a", 0, 0, 0], ["Al", "1d", 0, 0, 0.5], ["Al", "2f", 0.5, 0.5, 0.2622], ["As", "2g", 0, 0.5, 0.3806], ["Se", "2g", 0, 0.5, 0.8536]], "relaxed_in": "r²SCAN", "starting_structure": "a calculated one, made by putting other elements into a structure from the Materials Project or the Crystallography Open Database and relaxing it with the learned potential PET-OMat"}, "ground_state": {"method": "r²SCAN", "program": "our DFT code", "energy_above_hull_meV_per_atom": 18, "magnetic_order": "none"}, "notes_on_the_results": {"notes": ["Charges from +3 to −1 were calculated, in a supercell of 64 atoms whose images lie 11.3 Å apart. There, at one mean-value k-point, away from Γ, VASP relaxed 18 defect structures with PBEsol, and then, with r²SCAN, the best at each charge that the defect held. A relaxation stops, often at its first step in the second functional, once it is predicted to gain under 4 meV more in the first or 8 meV in the second, and that gain is counted. One that runs out of steps may have up to 50 meV left. The size correction (after Kumagai and Oba) uses a static permittivity of 8.9 to 9.4 by axis. Of two sites it is on the one that is lowest at a charge of +3, by 0.20 eV in PBEsol. Its other charges were started only there, and on another site its levels may differ.", "VASP then ran HSE06 on three of the defect's structures and on the perfect cell, with the atoms held. Those are the states that were stable in r²SCAN or might become so, and the hybrid hasn't tested any other charge. The valence-band top is the perfect cell's highest level, moved by r²SCAN's step from its k-point to the true top, and the gap of 2.1 eV is HSE06's by our DFT code.", "As the Fermi level rises through the gap, the defect's charge goes from +1 to 0, then −1. (+1/0) lies 0.92 eV above the valence-band top and 1.14 eV below the conduction-band bottom. (0/−1) lies 1.06 eV above the valence-band top and 1.00 eV below the conduction-band bottom.", "Counting from the valence-band top, the study from r²SCAN's energies, in the same gap, has (+1/0) at 0.92 eV; (0/−1) at 1.12 eV.", "At a charge of +1, it has 4 As at 2.56 to 2.65 Å, where Al had 4 As at 2.45 Å. At a charge of 0, with one unpaired electron and 85% of the atoms' spin on one As and one Se, it has 4 As at 2.58 to 3.01 Å, where Al had 4 As at 2.45 Å, and lies 0.5 Å off the site. At a charge of −1, it has 3 As at 2.56 to 2.60 Å, where Al had 4 As at 2.45 Å (of which 1 As is now 3.26 Å away), and lies 0.9 Å off the site.", "The charge 0 is stable by only 0.07 eV, which is within this method's error, so it may not be stable at all."]}, "run_times": {"this_property": ["Our DFT code, r²SCAN single point (8 atoms, 50 k-points): 8 s on 4 vCPUs (AMD EPYC).", "Our DFT code, HSE06 single point with band energies (8 atoms, 50 k-points, bands at 2 k-points): 29 s on 16 vCPUs (AMD EPYC).", "Our DFT code, r²SCAN single point with band energies (8 atoms, 150 k-points, bands at 4 k-points): 11 s on 4 vCPUs (AMD EPYC).", "Our DFT code, r²SCAN DFPT Γ-point phonons, permittivity and Born charges with their ground state (8 atoms, 100 k-points, further k-points of its own for the field's response): 30 s on 16 vCPUs (AMD EPYC).", "pydefect, finite-size charge corrections, 19 runs: 2 to 4 s each on 4 vCPUs, summing to 50 s.", "Its runs, timed or not, include those on the perfect crystal, and the semilocal search for the defect's structures."]}}